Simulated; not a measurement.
{"formula": "Ba2LaMoO6", "space_group": "P2_1/c", "property": "phonon spectrum", "method": {"name": "harmonic phonons by finite displacements in r²SCAN+U", "program": "The DFT code for the forces and phonopy 4.13 for the interpolation, with our own scripts for the force constants and sums", "known_error": "In our tests of r²SCAN on magnetic insulators, mostly with a U, the highest optical frequency at Γ, without any longitudinal shift, was typically 1% from the measured one and at worst 35% (17 crystals), and the entropy, which lacks the spins' part, up to 22% too low (4)."}, "notes": ["The force constants are from frozen waves at 8 distinct wavevectors, on a superlattice that is at least 12 Å across.", "The LO–TO splitting is from Born charges and ε∞ found by perturbation theory with PBEsol+U, on the crystal as relaxed in PBEsol+U, with a U of 4.38 eV on Mo, so the longitudinal modes and the highest frequency are less sure than the rest.", "The sums over the modes are given whether or not the crystal survives to each temperature, and leave out anharmonicity, thermal expansion and the spins' part.", "An instability between the calculated wavevectors could be missed, as could a weak one to a uniform strain.", "The Debye temperature is that of a Debye spectrum with the same mean frequency, and can lie far from the usual one, which rests on the sound waves.", "The dispersion's lines are in the reciprocal axes of the conventional cell, and run from Γ up to the wave that doubles the primitive cell. A point with * is interpolated, which is least sure for the lowest branches, and can make a real mode imaginary. At ζ = 0 the longitudinal modes have their shift for that direction.", "Wavevectors q are in the reciprocal axes of the conventional cell.", "The remaining notes are on the crystal's structure and ground state.", "The gap in r²SCAN+U may be too narrow, but a U on Mo or W can also open a gap in a crystal that is really a metal.", "r²SCAN+U can choose the wrong magnetic order, or give one to a crystal that really has none.", "A U can give moments to a compound with one d electron that really has none, as it does the metal SrVO₃, and VO₂, whose ions really pair."], "values": {"has_imaginary_modes": false, "highest_frequency_cm-1": 760, "optical_frequencies_at_gamma_cm-1": [54, 56, 62, 66, 70, 75, 79, 83, 95, 98, 101, 101, 102, 108, 110, 112, 115, 119, 141, 148, 161, 163, 171, 173, 183, 183, 184, 191, 203, 209, 229, 234, 249, 269, 297, 302, 311, 313, 319, 333, 341, 345, 350, 378, 409, 442, 446, 458, 460, 486, 488, 493, 498, 522, 639, 738, 760], "frequencies_at_zone_boundary_cm-1": {"q = (0, 0, 1/2)": [35, 35, 45, 45, 68, 68, 79, 79, 84, 84, 86, 86, 99, 99, 106, 106, 114, 114, 120, 120, 135, 135, 147, 147, 172, 172, 180, 180, 190, 190, 195, 195, 228, 228, 241, 241, 285, 285, 306, 306, 324, 324, 347, 347, 362, 362, 392, 392, 458, 458, 472, 472, 488, 488, 510, 510, 638, 638, 750, 750], "q = (1/2, 0, 0)": [45, 48, 55, 65, 65, 66, 69, 72, 72, 78, 84, 85, 96, 99, 106, 116, 126, 131, 147, 150, 150, 151, 156, 158, 164, 172, 178, 179, 185, 194, 194, 209, 222, 234, 251, 264, 273, 282, 310, 310, 318, 325, 332, 337, 369, 371, 401, 406, 469, 474, 474, 478, 487, 489, 506, 511, 693, 699, 727, 728], "q = (1/2, 0, 1/2)": [54, 54, 56, 56, 66, 66, 71, 71, 80, 80, 84, 84, 100, 100, 102, 102, 124, 124, 132, 132, 150, 150, 157, 157, 169, 169, 170, 170, 188, 188, 209, 209, 232, 232, 254, 254, 283, 283, 307, 307, 313, 313, 336, 336, 387, 387, 397, 397, 443, 443, 481, 481, 488, 488, 512, 512, 690, 690, 730, 730], "q = (1/2, 1/2, 1/2)": [54, 54, 60, 60, 65, 65, 74, 74, 78, 78, 94, 94, 98, 98, 101, 101, 111, 111, 131, 131, 159, 159, 160, 160, 169, 169, 185, 185, 197, 197, 215, 215, 226, 226, 248, 248, 276, 276, 318, 318, 331, 331, 342, 342, 380, 380, 403, 403, 444, 444, 455, 455, 499, 499, 504, 504, 657, 657, 734, 734], "q = (0, 1/2, 1/2)": [55, 55, 65, 65, 67, 67, 74, 74, 76, 76, 86, 86, 103, 103, 130, 130, 131, 131, 145, 145, 152, 152, 160, 160, 170, 170, 180, 180, 190, 190, 215, 215, 229, 229, 249, 249, 300, 300, 312, 312, 315, 315, 336, 336, 362, 362, 388, 388, 466, 466, 471, 471, 498, 498, 509, 509, 696, 696, 729, 729], "q = (0, 1/2, 0)": [58, 58, 63, 63, 66, 66, 74, 74, 79, 79, 88, 88, 108, 108, 116, 116, 129, 129, 137, 137, 143, 143, 161, 161, 177, 177, 183, 183, 193, 193, 223, 223, 225, 225, 239, 239, 290, 290, 316, 316, 327, 327, 327, 327, 374, 374, 386, 386, 443, 443, 471, 471, 496, 496, 515, 515, 691, 691, 730, 730], "q = (1/2, 1/2, 0)": [59, 59, 64, 64, 68, 68, 71, 71, 78, 78, 85, 85, 100, 100, 109, 109, 126, 126, 142, 142, 149, 149, 164, 164, 175, 175, 176, 176, 190, 190, 221, 221, 232, 232, 253, 253, 284, 284, 313, 313, 319, 319, 341, 341, 387, 387, 404, 404, 455, 455, 470, 470, 491, 491, 504, 504, 665, 665, 732, 732]}, "dispersion_cm-1": {"(ζ, 0, 0)": {"ζ = 0": [0, 0, 0, 54, 58, 62, 66, 70, 75, 79, 83, 95, 98, 101, 101, 103, 110, 110, 115, 119, 120, 141, 151, 162, 163, 171, 178, 183, 183, 191, 203, 209, 222, 229, 239, 267, 269, 297, 302, 311, 318, 333, 337, 345, 350, 373, 378, 409, 442, 452, 460, 474, 486, 493, 498, 521, 633, 639, 738, 760], "ζ = 1/4*": [33, 41, 54, 56, 67, 67, 71, 71, 80, 82, 83, 89, 102, 103, 107, 110, 111, 114, 125, 134, 135, 139, 148, 155, 167, 173, 174, 179, 193, 194, 198, 219, 225, 235, 241, 253, 279, 294, 301, 304, 316, 328, 338, 343, 353, 386, 388, 403, 451, 462, 473, 478, 486, 489, 505, 515, 655, 663, 736, 751], "ζ = 1/2": [45, 48, 55, 65, 65, 66, 69, 72, 72, 78, 84, 85, 96, 99, 106, 116, 126, 131, 147, 150, 150, 151, 156, 158, 164, 172, 178, 179, 185, 194, 194, 209, 222, 234, 251, 264, 273, 282, 310, 310, 318, 325, 332, 337, 369, 371, 401, 406, 469, 474, 474, 478, 487, 489, 506, 511, 693, 699, 727, 728]}, "(0, ζ, 0)": {"ζ = 0": [0, 0, 0, 54, 56, 63, 66, 70, 77, 79, 83, 98, 98, 101, 103, 108, 110, 112, 114, 115, 119, 148, 161, 163, 171, 173, 175, 183, 184, 190, 203, 205, 225, 233, 241, 249, 269, 297, 311, 313, 319, 333, 340, 341, 345, 359, 378, 409, 442, 446, 458, 479, 486, 488, 498, 521, 639, 658, 738, 760], "ζ = 1/4*": [32, 40, 56, 58, 66, 72, 73, 75, 79, 81, 85, 91, 99, 105, 107, 109, 112, 118, 120, 125, 145, 148, 157, 166, 170, 175, 176, 184, 192, 204, 210, 214, 222, 231, 234, 244, 277, 299, 304, 315, 328, 329, 337, 341, 344, 366, 384, 403, 442, 445, 467, 476, 482, 492, 513, 519, 657, 672, 734, 753], "ζ = 1/2": [58, 58, 63, 63, 66, 66, 74, 74, 79, 79, 88, 88, 108, 108, 116, 116, 129, 129, 137, 137, 143, 143, 161, 161, 177, 177, 183, 183, 193, 193, 223, 223, 225, 225, 239, 239, 290, 290, 316, 316, 327, 327, 327, 327, 374, 374, 386, 386, 443, 443, 471, 471, 496, 496, 515, 515, 691, 691, 730, 730]}, "(0, 0, ζ)": {"ζ = 0": [0, 0, 0, 54, 57, 62, 66, 70, 75, 79, 83, 95, 98, 101, 102, 103, 110, 112, 115, 117, 119, 141, 150, 163, 169, 171, 181, 183, 183, 191, 203, 209, 223, 229, 234, 258, 269, 297, 302, 311, 313, 333, 341, 345, 350, 369, 378, 409, 442, 458, 460, 486, 486, 493, 498, 521, 614, 639, 738, 760], "ζ = 1/4*": [21, 23, 45, 54, 56, 64, 71, 75, 78, 80, 81, 94, 95, 100, 104, 108, 110, 113, 116, 123, 130, 141, 145, 150, 171, 171, 179, 181, 187, 191, 196, 215, 216, 233, 234, 251, 275, 295, 300, 312, 317, 330, 343, 350, 350, 373, 376, 405, 452, 458, 460, 482, 487, 490, 503, 518, 623, 641, 742, 758], "ζ = 1/2": [35, 35, 45, 45, 68, 68, 79, 79, 84, 84, 86, 86, 99, 99, 106, 106, 114, 114, 120, 120, 135, 135, 147, 147, 172, 172, 180, 180, 190, 190, 195, 195, 228, 228, 241, 241, 285, 285, 306, 306, 324, 324, 347, 347, 362, 362, 392, 392, 458, 458, 472, 472, 488, 488, 510, 510, 638, 638, 750, 750]}}, "density_of_states": {"bin_width_cm-1": 40, "percent_of_modes": [1, 15, 12, 11, 11, 7, 4, 7, 6, 5, 1, 7, 7, 0, 0, 0, 2, 1, 3]}, "mean_frequency_cm-1": 259, "mean_frequency_by_element_cm-1": {"Ba": 89, "La": 146, "Mo": 247, "O": 337}, "debye_temperature_of_the_mean_frequency_K": 497, "widest_gap_cm-1": 92, "branch_groups": [{"branches": 48, "range_cm-1": [0, 409], "kinetic_energy_percent": {"O": 51, "Ba": 25, "La": 12, "Mo": 12}}, {"branches": 8, "range_cm-1": [441, 522], "kinetic_energy_percent": {"O": 96}}, {"branches": 2, "range_cm-1": [614, 699], "kinetic_energy_percent": {"O": 93}}, {"branches": 2, "range_cm-1": [727, 760], "kinetic_energy_percent": {"O": 99}}], "zero_point_energy_meV_per_atom": 48.2, "vibrational_free_energy_meV_per_atom": {"50 K": 48, "100 K": 44, "200 K": 29, "298 K": 4, "600 K": -111, "1000 K": -320}, "vibrational_entropy_J_per_K_mol_atoms": {"50 K": 3.2, "100 K": 9.4, "200 K": 20.0, "298 K": 28.0, "600 K": 43.9, "1000 K": 56.3}, "isochoric_heat_capacity_J_per_K_mol_atoms": {"50 K": 6.0, "100 K": 12.0, "200 K": 18.4, "298 K": 21.2, "600 K": 23.8, "1000 K": 24.5}, "isochoric_specific_heat_at_298_K_J_per_g_K": 0.351, "mean_on_site_force_constant_N_per_m": {"Ba": 82, "La": 214, "Mo": 437, "O": 138}, "rms_displacement_along_one_axis_at_298_K_Å": {"Ba": 0.101, "La": 0.073, "Mo": 0.063, "O": 0.119}, "rms_displacement_along_one_axis_at_0_K_Å": {"Ba": 0.04, "La": 0.032, "Mo": 0.032, "O": 0.067}, "rms_displacement_by_axis_at_298_K_Å": {"Ba": {"a": 0.1, "b": 0.105, "c": 0.099}, "La": {"a": 0.074, "b": 0.072, "c": 0.076}, "Mo": {"a": 0.063, "b": 0.062, "c": 0.064}, "O": {"a": 0.116, "b": 0.124, "c": 0.116}}}, "structure": {"cell": {"a": 6.107, "b": 6.054, "c": 10.586, "beta": 125.17}, "sites": [["Ba", "4e", 0.2518, 0.0155, 0.7494], ["La", "2a", 0, 0, 0], ["Mo", "2d", 0.5, 0, 0.5], ["O", "4e", 0.2113, 0.0076, 0.2703], ["O", "4e", 0.2775, 0.7065, 0.032], ["O", "4e", 0.3361, 0.246, 0.5307]], "relaxed_in": "r²SCAN+U (U = 2.7 eV on Mo)", "starting_structure": "a calculated one from the Alexandria database"}, "ground_state": {"method": "r²SCAN+U", "program": "dft", "energy_above_hull_meV_per_atom": 19, "magnetic_order": "ferromagnetic"}, "notes_on_the_results": {"notes": ["The optical frequencies at Γ are without the shift of the longitudinal modes, which takes none above the highest.", "The zone's boundary is listed only where a wave doubles the cell. The softest mode there has 55% of its kinetic energy on Ba, 24% on O and 15% on La. O moves furthest.", "The forces are those of its calculated ferromagnetic order at 0 K."]}, "run_times": {"this_property": ["r²SCAN+U single point, 145 runs (spin-polarised): from 42 s (20 atoms, 192 k-points) to 5.0 min (40 atoms, 96 k-points) on 16 vCPUs, summing to 6.8 h.", "PBEsol+U single point, 4 runs (20 atoms, spin-polarised): from 12 s (18 k-points, light settings) to 24 s (36 k-points) on 4 vCPUs (AMD EPYC), summing to 67 s.", "PBEsol+U single point, 2 runs (20 atoms, spin-polarised): 16 s (108 k-points) and 24 s (144 k-points) on 16 vCPUs (AMD EPYC).", "PBEsol+U search for the lowest filling of the orbitals, 2 runs (20 atoms, 8 k-points, spin-polarised, light settings): 13 s to 3.2 min each on 4 vCPUs (AMD EPYC).", "PBEsol+U relaxation (20 atoms, 75 k-points, spin-polarised, 8 steps): 31 s on 16 vCPUs (AMD EPYC).", "PBEsol+U single point with band energies, 2 runs (20 atoms, 108 k-points, spin-polarised): 21 s (bands at 20 k-points) and 30 s (bands at 149 k-points) on 16 vCPUs (AMD EPYC).", "PBEsol+U DFPT permittivity and Born charges with their ground state (20 atoms, 72 k-points, further k-points of its own for the field's response, spin-polarised): 1.8 min on 16 vCPUs (AMD EPYC).", "phonopy, phonon spectrum and thermal properties from given force constants (20 atoms): 6 s on 4 vCPUs (AMD EPYC).", "phonopy, phonon density of states from given force constants (20 atoms): 3 s on 4 vCPUs (AMD EPYC).", "phonopy, phonon dispersion from given force constants (20 atoms): 2 s on 4 vCPUs (AMD EPYC).", "Together these used 111 vCPU-hours."]}}